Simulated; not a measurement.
{"formula": "Ti4Zn5", "space_group": "I4/mmm", "property": "plasma frequency and Fermi velocity", "method": {"name": "r²SCAN", "program": "The DFT code and BoltzTraP2 26.3.1", "known_error": "In our tests on 28 metals, its plasma frequencies missed the measured ones by 13% in the median and were mostly too high, most of all in the magnets Fe and FeSn, at 1.7 and 2.6 times the measured."}, "notes": ["BoltzTraP2 interpolated the bands from 1628 irreducible k-points. The sums over the Fermi surface are at 300 K, without spin–orbit coupling, averaged over magnetic domains. The plasma frequency is Drude's, unscreened. All electrons are taken to have one mean free path λ, which isn't calculated. Correlations that make electrons heavier are left out.", "These are the figures of the magnetic order that is given, and can change much with that order."], "caution": "The crystal's structure or ground state is in some doubt; see the notes after the results.", "values": {"plasma_frequency_eV": 2.36, "rms_fermi_velocity_1e5_m_per_s": 2.88, "resistivity_times_mean_free_path_1e-16_ohm_m2": 28.1, "lowest_plasma_frequency_eV": 2.01, "highest_plasma_frequency_eV": 2.93, "resistivity_times_mean_free_path_along_best_axis_1e-16_ohm_m2": 20.0, "resistivity_times_mean_free_path_along_worst_axis_1e-16_ohm_m2": 35.3}, "structure": {"cell": {"a": 8.422, "c": 3.897}, "sites": [["Ti", "8i", 0.3277, 0, 0], ["Zn", "2a", 0, 0, 0], ["Zn", "8h", 0.3351, 0.3351, 0]], "relaxed_in": "r²SCAN", "starting_structure": "a calculated one from the Alexandria database"}, "ground_state": {"method": "r²SCAN", "program": "dft", "energy_above_hull_meV_per_atom": 86, "magnetic_order": "antiferromagnetic"}, "notes_on_the_results": {"notes": ["The plasma frequency is 2.01 eV in the ab plane and 2.93 along c, with a root mean square of 2.36. On their own k-mesh, these sums have 0.39 states per eV and atom at the Fermi level.", "The resistivity times λ is 35.3 × 10⁻¹⁶ Ω m² in the ab plane and 20.0 along c, with a harmonic mean of 28.1.", "The remaining notes are on the crystal's structure and ground state.", "Only some starts reach its moments, and DFT often gives such a metal moments that the real one lacks, so this one's may not be real.", "In its magnetic order, a distortion strains the crystal by up to 0.4% and shifts atoms by up to 0.01 Å, which is averaged out in the structure that is given."]}, "run_times": {"this_property": ["r²SCAN single point with band energies, 9 runs (18 atoms, 324 k-points, spin-polarised): from 50 s (bands at 86 k-points) to 2.3 min (bands at 604 k-points) on 16 vCPUs (AMD EPYC), summing to 14 min.", "BoltzTraP2, band interpolation and Boltzmann transport, 4 runs (18 atoms, 20 bands): from 5 s (222 irreducible k-points) to 16 s (1,628 irreducible k-points) on 4 vCPUs (Intel Xeon), summing to 34 s.", "Together these used 3.9 vCPU-hours."]}}